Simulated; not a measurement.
{"formula": "Ca3Pd7As4", "space_group": "C2/m", "property": "Bader charges", "method": {"name": "r²SCAN, with Bader's analysis of the density", "program": "our DFT code", "known_error": "In our tests on over 100 crystals, our DFT code's and VASP's mean charges of an element differed by 0.01 e in the median, and by about 0.3 e at most, in perchlorates, where our DFT code's match a calculation with all the electrons."}, "notes": ["Sites are numbered by element in the order of the structure's list, and are given only where an element's atoms differ by 0.05 e or more.", "A Bader charge is not an oxidation state: in a salt it's usually smaller, and in an alloy it also counts how the atoms share the space.", "Our own script averages the atoms' charges, and gives any maximum of the density on a bond between two like atoms of a non-metal or metalloid to those atoms.", "Electrons between the atoms, as in an electride, count as an atom's unless the density has a maximum there."], "structure": {"cell": {"a": 15.755, "b": 4.126, "c": 9.575, "beta": 125.65}, "sites": [["Ca", "2a", 0, 0, 0], ["Ca", "4i", 0.3279, 0, 0.3306], ["Pd", "2c", 0, 0, 0.5], ["Pd", "4i", 0.1724, 0, 0.421], ["Pd", "4i", 0.3038, 0, 0.9695], ["Pd", "4i", 0.4879, 0, 0.7192], ["As", "4i", 0.1064, 0, 0.8215], ["As", "4i", 0.333, 0, 0.7341]], "relaxed_in": "r²SCAN", "starting_structure": "a calculated one from the Alexandria database"}, "values": {"mean_charges_e": {"Ca": 1.41, "Pd": -0.36, "As": -0.43}, "charges_of_unlike_sites_e": {"Pd1": -0.48, "Pd2": -0.35, "Pd3": -0.33, "Pd4": -0.35, "As1": -0.38, "As2": -0.48}, "mean_basin_volumes_Å3": {"Ca": 12.8, "Pd": 19.3, "As": 19.8}}, "ground_state": {"method": "r²SCAN", "program": "our DFT code", "energy_above_hull_meV_per_atom": 2, "magnetic_order": "none"}, "run_times": {"this_property": ["Our DFT code, r²SCAN single point with Bader charges (14 atoms, 400 k-points): 37 s on 16 vCPUs (AMD EPYC)."]}}